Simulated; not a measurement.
{"formula": "Cs2TlTiOF5", "space_group": "I4mm", "property": "effective masses", "method": {"name": "r²SCAN without spin–orbit coupling or phonons, as the bare bands' conductivity masses, averaged over each edge's carriers at 300 K", "program": "The DFT code and BoltzTraP2 26.3.1"}, "notes": ["A carrier's mass is the harmonic mean over directions.", "The distance to the next band is the least at one k-point, among the states within 0.1 eV of the edge.", "A density-of-states mass gives the effective density of states at 300 K, and can lie under the conductivity mass where a band isn't parabolic.", "Spin–orbit coupling on its heavy atoms can change the masses markedly.", "Values are capped at 50 mₑ. A heavier mass is only rough, and the interpolation's noise can make it far too light.", "Coordinates of k are in the reciprocal axes of the conventional cell.", "The remaining notes are on the crystal's structure and ground state.", "In a wide-gap oxide of Ti, V, Nb, Ta, Mo or W, the gap in r²SCAN is typically 0 to 15% below the measured edge of absorption, by our tests."], "caution": "Some of these results are doubtful; see the notes after them.", "values": {"electron_mass_mₑ": 47, "electron_masses_by_direction_mₑ": {"in the ab plane": 33, "along c": "over 50"}, "electron_density_of_states_mass_mₑ": 29, "effective_density_of_conduction_states_at_300_K_per_cm3": 3.9e+21, "conduction_bottom_at": "zone-boundary point k = (0, 0, 1)", "distance_to_the_next_conduction_band_eV": 0.63, "hole_mass_mₑ": 1.0, "hole_masses_by_direction_mₑ": {"in the ab plane": 5.7, "along c": 0.38}, "hole_density_of_states_mass_mₑ": 4.6, "effective_density_of_valence_states_at_300_K_per_cm3": 2.4e+20, "valence_top_at": "zone-boundary point k = (0.5, 0, 0.5)", "distance_to_the_next_valence_band_eV": 0.75}, "structure": {"cell": {"a": 6.54, "c": 9.185}, "sites": [["Cs", "4b", 0, 0.5, 0], ["Tl", "2a", 0, 0, 0.2447], ["Ti", "2a", 0, 0, 0.7647], ["O", "2a", 0, 0, 0.9504], ["F", "2a", 0, 0, 0.5365], ["F", "8c", 0.2083, 0.2083, 0.741]], "relaxed_in": "r²SCAN", "starting_structure": "a calculated one from the Open Quantum Materials Database"}, "ground_state": {"method": "r²SCAN", "program": "dft", "energy_above_hull_meV_per_atom": 0, "magnetic_order": "none"}, "notes_on_the_results": {"notes": ["Electrons, whose edge lies at the zone-boundary point k = (0, 0, 1): 32.9 mₑ in the ab plane and 270 along c, with a harmonic mean of 46.5. Their density-of-states mass, with all bands and valleys, is 28.7 mₑ. At the edge's own wavevector, the next band lies 0.84 eV higher. Among the states within 0.1 eV of the edge, that vertical distance falls to about 0.63 eV.", "HSE06 puts the conduction bottom at zone-boundary point k = (0.5, 0, 0.5), so the electrons' masses may differ from these."], "on_the_method": {"known_error": "We have no test on bands as narrow as its electrons', whose masses depend strongly on the functional, and whose real carriers often hop as small polarons, while in our tests the holes' masses of nine semiconductors were 13% off HSE06's."}}, "run_times": {"this_property": ["r²SCAN single point with band energies (10 atoms, 75 k-points, bands at 40 k-points): 10 s on 4 vCPUs (AMD EPYC).", "r²SCAN single point with band energies, 5 runs (10 atoms, 75 k-points): from 10 s (bands at 257 k-points) to 56 s (bands at 320 k-points) on 16 vCPUs, summing to 2.0 min.", "BoltzTraP2, band interpolation and Boltzmann transport (10 atoms, 2 bands, 688 irreducible k-points): 22 s on 4 vCPUs (AMD EPYC).", "Together these used 35 vCPU-minutes."]}}